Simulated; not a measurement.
{"material": "amorphous Si₀.₇Hf₀.₃O₂ on Si", "family": "amorphous insulators on silicon, germanium and other cubic channels", "design": {"channel": "Si", "host": "Si", "guest": "Hf", "share": 0.3, "nitrogen": 0}, "what": "one cell of amorphous Si₀.₇Hf₀.₃O₂", "formula": "Hf11O74Si26", "method": "Quenched from the melt with the learned potential PET-MAD, which also gave the vibrations, and relaxed with its cell in r²SCAN (our DFT code). The gap with vibrations is from one snapshot, so its difference from the gap at rest is noisy. A gap is at Γ. It passes over one filled level for every 20 anions, and up to as many empty ones that are spread over fewer than ten atoms. The optical permittivity is from r²SCAN in VASP.", "check_against_measurements": {"summary": "This method failed its check, against internal photoemission from one group on 12 channels and photoemission from seven groups on silicon. Between channels, a change in the insulator's conduction edge over the channel's valence edge was 0.68 eV off (root mean square), where 0.5 was allowed and predicting no change gives 0.70. A change of insulator was 0.69 eV off for electrons, against 0.64, and 0.87 for holes, against 0.92. Without silica, both were about twice as far off as predicting no change. Against internal photoemission, the conduction edges of insulators other than silica lay 0.5 eV too low on silicon, on average, and 0.5 eV too high on germanium. Barriers for holes were 0.7 eV too high on average, and Al₂O₃'s and HfO₂'s on silicon 0.9 to 2.3 eV too high. Nine of the alloy channels weren't compared, SiGe among them. The channel's gap, which the barrier for electrons subtracts, is unchecked, as are the density, the permittivity and the bonds.", "properties": {}}, "caveats": ["By our own rule, a cell is partly crystallised if its cations' strongest Bragg peak is over half a perfect crystal's. Glassy ones have 0.15 to 0.4 of it, and some lie between.", "The hybrid's gaps of these glasses can miss those of real films by about 2 eV either way. Silica's is 9.9 eV against a measured 8.9 (Afanas'ev and Stesmans, 2000)."], "quench_ps": 13.8, "partly_crystallised": false, "density_g_cm3": 3.589, "optical_permittivity_zz": 2.383, "gap_ev": {"r2scan": 5.338, "hse06": 6.485, "dielectric_dependent_pbe0": 8.958, "dielectric_dependent_pbe0_with_vibrations": 8.832}, "cations": {"Hf": {"anions_around": 5.0, "median_bond_angstrom": 1.978}, "Si": {"anions_around": 4.0, "median_bond_angstrom": 1.617}}, "largest_force_left_ev_angstrom": 0.032, "structure_from_learned_potential": {"lattice_angstrom": [[12.159, 0.0, 0.0], [0.0, 12.159, 0.0], [0.0, 0.0, 12.159]], "sites_fractional": [["Si", 0.1137, 0.7872, 0.8956], ["O", 0.6716, 0.2687, 0.0517], ["O", 0.9274, 0.2919, 0.7727], ["Si", 0.0683, 0.0177, 0.4469], ["Si", 0.375, 0.7142, 0.6164], ["Si", 0.9701, 0.4032, 0.5059], ["O", 0.5534, 0.2569, 0.4718], ["Si", 0.1779, 0.0532, 0.1461], ["Si", 0.2619, 0.6168, 0.2498], ["O", 0.1597, 0.5317, 0.2546], ["Hf", 0.6393, 0.765, 0.3835], ["O", 0.0544, 0.0946, 0.1723], ["O", 0.6557, 0.6343, 0.8285], ["Hf", 0.9071, 0.1186, 0.1121], ["Si", 0.7823, 0.3404, 0.074], ["Hf", 0.4986, 0.6254, 0.8092], ["O", 0.1366, 0.1195, 0.394], ["O", 0.1816, 0.922, 0.1858], ["Si", 0.4303, 0.5698, 0.4335], ["O", 0.6381, 0.3256, 0.7009], ["O", 0.1367, 0.9081, 0.8485], ["O", 0.9949, 0.7916, 0.9588], ["O", 0.431, 0.3176, 0.6387], ["Si", 0.9558, 0.2996, 0.9043], ["O", 0.9441, 0.7473, 0.5575], ["O", 0.299, 0.2806, 0.9199], ["Hf", 0.0237, 0.1752, 0.6565], ["O", 0.8107, 0.0498, 0.9987], ["O", 0.3385, 0.9054, 0.3337], ["O", 0.4955, 0.714, 0.6705], ["O", 0.2538, 0.5288, 0.9575], ["O", 0.9391, 0.0073, 0.4162], ["O", 0.6491, 0.895, 0.277], ["O", 0.4962, 0.2613, 0.8444], ["Si", 0.4163, 0.2272, 0.9452], ["Si", 0.5712, 0.2297, 0.1269], ["O", 0.7568, 0.712, 0.6518], ["O", 0.3532, 0.6153, 0.5312], ["O", 0.8673, 0.6694, 0.8342], ["O", 0.0372, 0.6392, 0.3981], ["Si", 0.0393, 0.5367, 0.3117], ["O", 0.3391, 0.2836, 0.4401], ["O", 0.0432, 0.308, 0.5628], ["O", 0.3457, 0.037, 0.4968], ["Si", 0.2087, 0.865, 0.3008], ["Si", 0.7383, 0.979, 0.9163], ["O", 0.7904, 0.8574, 0.9025], ["O", 0.5652, 0.0916, 0.1287], ["O", 0.4285, 0.0926, 0.9566], ["O", 0.0575, 0.3817, 0.9227], ["Hf", 0.8059, 0.6002, 0.1682], ["O", 0.8404, 0.9209, 0.6455], ["O", 0.7634, 0.8357, 0.4692], ["Hf", 0.5017, 0.9647, 0.258], ["O", 0.073, 0.0423, 0.5769], ["O", 0.8477, 0.1475, 0.636], ["Si", 0.8284, 0.8037, 0.5869], ["O", 0.9509, 0.5611, 0.2172], ["O", 0.7903, 0.5004, 0.7199], ["O", 0.4817, 0.4684, 0.7807], ["O", 0.844, 0.3518, 0.956], ["O", 0.9881, 0.1808, 0.9603], ["O", 0.8318, 0.0192, 0.2158], ["Si", 0.8687, 0.7554, 0.9361], ["O", 0.9603, 0.0485, 0.7776], ["O", 0.1368, 0.6606, 0.5935], ["O", 0.7476, 0.4589, 0.1206], ["O", 0.4611, 0.2714, 0.0657], ["O", 0.3144, 0.6364, 0.131], ["Si", 0.7681, 0.6257, 0.757], ["Si", 0.2988, 0.6473, 0.9996], ["Si", 0.8433, 0.037, 0.7125], ["Si", 0.4449, 0.3278, 0.5068], ["O", 0.685, 0.1102, 0.3847], ["O", 0.1882, 0.4964, 0.736], ["Hf", 0.2941, 0.1417, 0.3783], ["Si", 0.3855, 0.916, 0.4669], ["O", 0.1324, 0.9051, 0.4023], ["Hf", 0.7899, 0.99, 0.3602], ["O", 0.5116, 0.8932, 0.4266], ["Hf", 0.0988, 0.0649, 0.8799], ["O", 0.2106, 0.7449, 0.9777], ["O", 0.2762, 0.1133, 0.2157], ["O", 0.7388, 0.0364, 0.7949], ["Hf", 0.7951, 0.3443, 0.6782], ["O", 0.8426, 0.3663, 0.5261], ["O", 0.3594, 0.5649, 0.3226], ["Si", 0.0223, 0.6433, 0.5297], ["O", 0.5309, 0.6541, 0.4197], ["O", 0.1389, 0.1783, 0.7729], ["O", 0.456, 0.9236, 0.1066], ["O", 0.2184, 0.7342, 0.2964], ["O", 0.6092, 0.9668, 0.9521], ["O", 0.8599, 0.2677, 0.1531], ["O", 0.474, 0.1098, 0.3323], ["Si", 0.5813, 0.1886, 0.3638], ["O", 0.0075, 0.4253, 0.3787], ["O", 0.5905, 0.2654, 0.2536], ["O", 0.3439, 0.8286, 0.5558], ["Si", 0.5136, 0.3441, 0.7418], ["Si", 0.5107, 0.0143, 0.0254], ["Hf", 0.2053, 0.4061, 0.8715], ["O", 0.8201, 0.6998, 0.0461], ["O", 0.1906, 0.0626, 0.0149], ["O", 0.1022, 0.6908, 0.8031], ["O", 0.7226, 0.6711, 0.2857], ["O", 0.4744, 0.4511, 0.4687], ["O", 0.416, 0.6701, 0.9407], ["O", 0.9778, 0.5235, 0.5676], ["O", 0.3012, 0.6833, 0.7245], ["Si", 0.1779, 0.6267, 0.7156]]}, "structure_after_r2scan": {"lattice_angstrom": [[12.314, 0.36, 0.017], [0.36, 11.809, 0.199], [0.017, 0.199, 12.35]], "sites_fractional": [["Si", 0.1077, 0.7749, 0.8987], ["O", 0.662, 0.2877, 0.0491], ["O", 0.9157, 0.292, 0.7804], ["Si", 0.0695, 0.032, 0.4411], ["Si", 0.3743, 0.7181, 0.6115], ["Si", 0.9654, 0.4112, 0.5086], ["O", 0.5528, 0.2533, 0.4609], ["Si", 0.1819, 0.0589, 0.1443], ["Si", 0.2674, 0.6091, 0.252], ["O", 0.1665, 0.5281, 0.2681], ["Hf", 0.6475, 0.7647, 0.3949], ["O", 0.0555, 0.0916, 0.1713], ["O", 0.6476, 0.6375, 0.8262], ["Hf", 0.9055, 0.1014, 0.1165], ["Si", 0.7756, 0.3404, 0.0832], ["Hf", 0.4944, 0.6188, 0.8046], ["O", 0.1333, 0.1395, 0.3929], ["O", 0.1997, 0.9235, 0.1823], ["Si", 0.4367, 0.5753, 0.4289], ["O", 0.6401, 0.3139, 0.6916], ["O", 0.1256, 0.9036, 0.863], ["O", 0.991, 0.7674, 0.9596], ["O", 0.4355, 0.3052, 0.6338], ["Si", 0.9458, 0.3005, 0.9083], ["O", 0.9469, 0.7596, 0.5621], ["O", 0.2994, 0.2704, 0.9019], ["Hf", 0.0251, 0.1708, 0.6603], ["O", 0.8119, 0.0388, 0.0055], ["O", 0.344, 0.9017, 0.3381], ["O", 0.4935, 0.7085, 0.6638], ["O", 0.2474, 0.5099, 0.9627], ["O", 0.9401, 0.0276, 0.4146], ["O", 0.6495, 0.8919, 0.2847], ["O", 0.5009, 0.2487, 0.8369], ["Si", 0.418, 0.2216, 0.9348], ["Si", 0.5631, 0.2391, 0.117], ["O", 0.7604, 0.7189, 0.658], ["O", 0.3543, 0.6339, 0.5153], ["O", 0.8595, 0.6509, 0.8428], ["O", 0.0374, 0.6492, 0.3993], ["Si", 0.0446, 0.5433, 0.3172], ["O", 0.3412, 0.2997, 0.4363], ["O", 0.0367, 0.311, 0.5717], ["O", 0.3395, 0.0509, 0.4851], ["Si", 0.2179, 0.8675, 0.3006], ["Si", 0.7428, 0.9784, 0.9186], ["O", 0.7973, 0.8548, 0.8924], ["O", 0.5679, 0.0966, 0.1244], ["O", 0.4312, 0.0846, 0.9584], ["O", 0.0493, 0.3758, 0.9205], ["Hf", 0.8115, 0.6021, 0.1791], ["O", 0.8352, 0.9309, 0.651], ["O", 0.7657, 0.8462, 0.4759], ["Hf", 0.5014, 0.9632, 0.2637], ["O", 0.0759, 0.0439, 0.571], ["O", 0.8471, 0.1578, 0.6383], ["Si", 0.8286, 0.8124, 0.5936], ["O", 0.9611, 0.5697, 0.2188], ["O", 0.7802, 0.4978, 0.7179], ["O", 0.486, 0.4619, 0.7691], ["O", 0.842, 0.358, 0.9708], ["O", 0.9784, 0.1737, 0.9644], ["O", 0.8492, 0.9856, 0.2187], ["Si", 0.8655, 0.7421, 0.9375], ["O", 0.961, 0.0488, 0.7776], ["O", 0.1383, 0.6594, 0.5897], ["O", 0.7535, 0.4593, 0.1411], ["O", 0.4547, 0.2769, 0.0489], ["O", 0.3124, 0.6181, 0.1306], ["Si", 0.7621, 0.6238, 0.7609], ["Si", 0.2952, 0.6271, 0.001], ["Si", 0.8429, 0.0452, 0.7191], ["Si", 0.4473, 0.3288, 0.5045], ["O", 0.685, 0.114, 0.3582], ["O", 0.1925, 0.4906, 0.7344], ["Hf", 0.2875, 0.1627, 0.371], ["Si", 0.3851, 0.9238, 0.4683], ["O", 0.1357, 0.9167, 0.393], ["Hf", 0.798, 0.9896, 0.361], ["O", 0.5123, 0.898, 0.4353], ["Hf", 0.0962, 0.0658, 0.8884], ["O", 0.205, 0.73, 0.9789], ["O", 0.2709, 0.1236, 0.214], ["O", 0.7424, 0.0514, 0.8037], ["Hf", 0.7927, 0.3398, 0.6709], ["O", 0.8398, 0.3797, 0.5221], ["O", 0.3691, 0.5552, 0.3213], ["Si", 0.0237, 0.6505, 0.5295], ["O", 0.5334, 0.658, 0.4049], ["O", 0.1364, 0.1744, 0.7758], ["O", 0.4702, 0.9191, 0.1144], ["O", 0.2266, 0.7324, 0.2963], ["O", 0.6179, 0.9633, 0.9571], ["O", 0.841, 0.2468, 0.1604], ["O", 0.47, 0.1159, 0.3243], ["Si", 0.5748, 0.1936, 0.3488], ["O", 0.01, 0.4308, 0.3853], ["O", 0.5715, 0.2782, 0.2413], ["O", 0.3409, 0.8446, 0.5639], ["Si", 0.5167, 0.3327, 0.7327], ["Si", 0.5196, 0.011, 0.0308], ["Hf", 0.1954, 0.3983, 0.8702], ["O", 0.8129, 0.6987, 0.05], ["O", 0.1937, 0.0716, 0.0147], ["O", 0.1052, 0.6902, 0.7976], ["O", 0.7418, 0.6711, 0.3051], ["O", 0.4826, 0.4568, 0.4821], ["O", 0.4078, 0.6473, 0.9371], ["O", 0.9742, 0.5324, 0.5683], ["O", 0.3025, 0.6771, 0.7161], ["Si", 0.1811, 0.6253, 0.7105]]}, "run_times": ["r²SCAN and HSE06 on the channel's crystal in our DFT code (8 atoms): 26 s on 16 vCPUs (Intel Xeon).", "melt, quench and vibrations of the glass with PET-MAD, 6 runs (111 atoms): 2,100 to 2,562 s each on 4 vCPUs (AMD EPYC).", "r²SCAN relaxation of the glass in our DFT code, 6 runs (111 atoms): 136 to 384 s each on 16 vCPUs (AMD EPYC, Intel Xeon).", "levels of the glass in our DFT code, once with HSE06 and twice with dielectric-dependent PBE0, 6 runs (111 atoms): 381 to 595 s each on 16 vCPUs (AMD EPYC, Intel Xeon).", "melt and quench of the insulator on the channel with PET-MAD, 10 runs (224 atoms): 524 to 1,527 s each on 16 vCPUs (AMD EPYC, Intel Xeon).", "r²SCAN relaxation of the stack in our DFT code, 10 runs (224 atoms): 107 to 235 s each on 16 vCPUs (AMD EPYC, Intel Xeon)."]}